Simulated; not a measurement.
{"formula": "La2GdAuO6", "space_group": "P-1", "property": "electric field gradients and quadrupole couplings", "method": {"name": "r²SCAN", "program": "dft", "known_error": "These runs use the DFT code's usual PAW data, as the ground state did."}, "notes": ["The gradients are for atoms at rest. Vzz is the tensor's principal value of largest size. A coupling is the size of eQVzz/h, for the isotope's tabulated quadrupole moment Q (Stone, IAEA, INDC(NDS)-0833, 2021). A site's number counts its element's sites in the structure's order.", "Spin–orbit coupling is left out, which can move the gradients at and beside Gd and Au. In our tests it moved some heavy elements' by next to nothing, and Bi's in Bi₂Se₃ by over half.", "The gradient at Gd is less sure than the known error says: in our tests on three metals, Gd's was 0.4 to 1.6 times the measured one.", "The gradients are those of the magnetic state, whose order, uneven filling of the orbitals or slight distortion can give a site a gradient or an asymmetry that the structure's symmetry forbids. Where it makes a site's atoms differ, the largest is given. An NQR line leaves out the hyperfine field of that order, which would split it.", "The remaining notes are on the crystal's structure and ground state.", "The gap in r²SCAN is typically 20 to 30% too narrow, by our tests.", "r²SCAN can choose the wrong magnetic order, or give one to a crystal that really has none."], "values": {"sites": {"La": {"Vzz_1e21_V_per_m2": -6.64, "asymmetry": 0.69, "isotope": "139La", "quadrupole_coupling_size_MHz": 33.1, "highest_NQR_line_MHz": 6.74}, "Gd": {"Vzz_1e21_V_per_m2": 28.3, "asymmetry": 0.2, "isotope": "155Gd", "quadrupole_coupling_size_MHz": 870, "highest_NQR_line_MHz": 438}, "Au": {"Vzz_1e21_V_per_m2": 12.9, "asymmetry": 0.15, "Vzz_axis": "at 84° to its shortest bond (to O)", "isotope": "197Au", "quadrupole_coupling_size_MHz": 171, "highest_NQR_line_MHz": 85.9}, "O1": {"Vzz_1e21_V_per_m2": 12.8, "asymmetry": 0.03, "isotope": "17O", "quadrupole_coupling_size_MHz": 7.92, "highest_NQR_line_MHz": 2.38}, "O2": {"Vzz_1e21_V_per_m2": 12.7, "asymmetry": 0.22, "isotope": "17O", "quadrupole_coupling_size_MHz": 7.85, "highest_NQR_line_MHz": 2.33}, "O3": {"Vzz_1e21_V_per_m2": 2.03, "asymmetry": 0.75, "isotope": "17O", "quadrupole_coupling_size_MHz": 1.25, "highest_NQR_line_MHz": 0.345}}}, "structure": {"cell": {"a": 3.769, "b": 5.694, "c": 7.332, "alpha": 89.88, "beta": 78.12, "gamma": 89.35}, "sites": [["La", "2i", 0.3967, 0.5285, 0.2657], ["Gd", "1a", 0, 0, 0], ["Au", "1b", 0, 0, 0.5], ["O", "2i", 0.1138, 0.1885, 0.7111], ["O", "2i", 0.1561, 0.7006, 0.6091], ["O", "2i", 0.4825, 0.249, 0.0238]], "relaxed_in": "r²SCAN", "starting_structure": "a calculated one from the Open Quantum Materials Database"}, "ground_state": {"method": "r²SCAN", "program": "dft", "energy_above_hull_meV_per_atom": 20, "magnetic_order": "antiferromagnetic"}, "notes_on_the_results": {"notes": ["By Löwdin's projections in the DFT code, Au's d orbitals hold 9.00 electrons, and dxy + dx²−y² − (dxz + dyz)/2 − dz² is −0.67, with z along the axis of Vzz. These counts move charge from anions to cations, so they compare only between sites with like neighbours, and to about 0.03 electron. A positive imbalance makes Vzz more positive, but uneven p orbitals, which aren't counted, often outweigh it.", "The gradient at Au is less sure than the known error says. Those of linear gold(I) were 11 to 38% too small, and those of square-planar gold(III) up to 1.9 mm/s off, most of all where the measured one is near zero."]}, "run_times": {"this_property": ["r²SCAN single point with electric field gradients (20 atoms, 128 k-points, spin-polarised): 34 s on 16 vCPUs (Intel Xeon).", "r²SCAN single point (20 atoms, 128 k-points, spin-polarised): 66 s on 16 vCPUs (Intel Xeon).", "Together these used 27 vCPU-minutes."]}}